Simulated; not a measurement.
{"formula": "Ag2ZnP2O7", "space_group": "P4_2/mnm", "property": "electric field gradients and quadrupole couplings", "method": {"name": "r²SCAN", "program": "dft", "known_error": "In our tests on 74 crystals, 83 quadrupole couplings of various elements lay typically 10% from the measured ones, and within 25% four times in five, though small ones can be far off."}, "notes": ["The gradients are for atoms at rest. Vzz is the tensor's principal value of largest size. A coupling is the size of eQVzz/h, for the isotope's tabulated quadrupole moment Q (Stone, IAEA, INDC(NDS)-0833, 2021). A site's number counts its element's sites in the structure's order.", "The remaining notes are on the crystal's structure and ground state.", "r²SCAN puts Cu's and Ag's filled d levels too high, so such a compound's gap is typically 0.8 to 1.5 eV too narrow, and can close."], "values": {"sites": {"Ag1": {"Vzz_1e21_V_per_m2": 1.31, "asymmetry": 0.45}, "Ag2": {"Vzz_1e21_V_per_m2": 5.43, "asymmetry": 0.07}, "Zn": {"Vzz_1e21_V_per_m2": 3.48, "asymmetry": 0.0, "Vzz_axis": "along c", "isotope": "67Zn", "quadrupole_coupling_size_MHz": 10.3, "highest_NQR_line_MHz": 3.08}, "P": {"Vzz_1e21_V_per_m2": 6.12, "asymmetry": 0.14}, "O1": {"Vzz_1e21_V_per_m2": 13.1, "asymmetry": 0.36, "isotope": "17O", "quadrupole_coupling_size_MHz": 8.1, "highest_NQR_line_MHz": 2.37}, "O2": {"Vzz_1e21_V_per_m2": 8.31, "asymmetry": 0.29, "isotope": "17O", "quadrupole_coupling_size_MHz": 5.14, "highest_NQR_line_MHz": 1.52}, "O3": {"Vzz_1e21_V_per_m2": 8.7, "asymmetry": 0.27, "isotope": "17O", "quadrupole_coupling_size_MHz": 5.38, "highest_NQR_line_MHz": 1.59}}}, "structure": {"cell": {"a": 7.774, "c": 10.394}, "sites": [["Ag", "4f", 0.1375, 0.1375, 0], ["Ag", "4g", 0.3, 0.7, 0], ["Zn", "4d", 0, 0.5, 0.25], ["P", "8j", 0.362, 0.362, 0.2087], ["O", "4e", 0, 0, 0.3464], ["O", "8j", 0.3653, 0.3653, 0.3537], ["O", "16k", 0.0803, 0.6927, 0.3524]], "relaxed_in": "r²SCAN", "starting_structure": "a measured one from the Crystallography Open Database"}, "ground_state": {"method": "r²SCAN", "program": "dft", "energy_above_hull_meV_per_atom": 18, "magnetic_order": "none"}, "run_times": {"this_property": ["r²SCAN single point with electric field gradients (48 atoms, 64 k-points): 16 s on 16 vCPUs (AMD EPYC)."]}}